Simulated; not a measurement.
{"formula": "Li4PdGeO6", "space_group": "C2", "property": "relaxed structure and formation energy", "method": {"name": "r²SCAN", "program": "dft", "known_error": "On oxides and halides in our tests, it missed measured formation enthalpies by 0.07 eV per atom and volumes by 1% on average. Its competing phases and elements may have used any of our builds. Put on one zero, their energies agreed within 0.13 meV per atom in nine of ten, but about one magnetic run in fifty ended in another state."}, "notes": ["A learned potential took the relaxation's first steps, and DFT finished it. No distortion of lower symmetry was looked for, except any that an order of spins or orbitals brings, so the crystal may be unstable against one.", "The hull is built from a list of measured and predicted phases of these elements, in the same method. Most of those were relaxed by a learned potential and then loosely by DFT, which in a few left the potential's cell as it was.", "In our tests the cohesive energies of 22 transition metals missed by 0.4 eV per atom on average, and a compound carries its elements' errors in proportion.", "A label such as Li1 counts that element's sites, in the structure's order.", "The formation energy is relative to bcc Li, fcc Pd (ferromagnetic in r²SCAN, unlike the real metal; the moments lower that metal by about 10 meV per Pd atom), diamond Ge and O₂ molecules.", "Our list of phases has no other structure of this formula, so none was compared.", "In our tests on compounds of Rh, Ir, Pd, Pt or Au with oxygen or a halogen, the gap in r²SCAN was typically 30 to 50% narrower than HSE06's, which may itself be too wide."], "values": {"formation_energy_eV_per_atom": -1.798, "energy_above_hull_meV_per_atom": 0, "cohesive_energy_eV_per_atom": 4.41, "band_gap_eV": 2.37, "gap_is_direct": false, "least_direct_gap_eV": 2.56, "density_g_per_cm3": 4.81, "volume_Å3_per_atom": 8.71, "magnetic_order": "none", "dimensions_of_bonding": 3, "is_polar": true, "nearest_neighbours_Å": {"Ge–O": 1.9, "Pd–O": 2.0, "Li–O": 2.04}, "neighbours": {"Li1, Li2 and Li3": "6 O at 2.04 to 2.22 Å [LiO₆ octahedron, angles 81 to 99°]", "Li4": "6 O (2 at 2.08, 2 at 2.09 and 2 at 2.10 Å) [LiO₆ octahedron, angles 82 to 96°]", "Pd": "6 O (2 at 2.00 and 4 at 2.01 Å) [PdO₆ octahedron, angles 81 to 94°]", "Ge": "6 O (2 at 1.90 and 4 at 1.91 Å) [GeO₆ octahedron]", "O1, O2 and O3": "1 Ge at 1.90 to 1.91 Å, 1 Pd at 2.00 to 2.01 Å and 4 Li at 2.04 to 2.22 Å"}, "shortest_distances_of_other_pairs_Å": {"Li–Li": 2.82, "Li–Pd": 2.9, "Li–Ge": 2.9, "Pd–Ge": 2.9}, "lowest_mixture_of_other_formulas": [{"formula": "Li2PdO3", "space_group": "C2/m", "share_of_atoms": 0.5, "formation_energy_eV_per_atom": -1.443, "structure_is_from": "the Materials Project"}, {"formula": "Li2GeO3", "space_group": "C2/c", "share_of_atoms": 0.5, "formation_energy_eV_per_atom": -2.133, "structure_is_by_analogy": true}], "energy_above_that_mixture_meV_per_atom": -10}, "structure": {"cell": {"a": 5.036, "b": 8.715, "c": 5.054, "beta": 109.6}, "sites": [["Li", "2a", 0, 0, 0], ["Li", "2a", 0, 0.3241, 0], ["Li", "2a", 0, 0.6672, 0], ["Li", "2b", 0, 0.1629, 0.5], ["Pd", "2b", 0, 0.8299, 0.5], ["Ge", "2b", 0, 0.4961, 0.5], ["O", "4c", 0.2224, 0.6557, 0.7299], ["O", "4c", 0.2359, 0.4896, 0.2746], ["O", "4c", 0.243, 0.3438, 0.7281]], "relaxed_in": "r²SCAN", "before_relaxation": {"source": "a calculated one from the Open Quantum Materials Database", "space_group": "C2", "cell": {"a": 5.056, "b": 8.748, "c": 5.054, "beta": 109.72}, "sites": [["Li", "2a", 0, 0, 0], ["Li", "2a", 0, 0.3227, 0], ["Li", "2a", 0, 0.6659, 0], ["Li", "2b", 0, 0.1625, 0.5], ["Pd", "2b", 0, 0.8294, 0.5], ["Ge", "2b", 0, 0.4958, 0.5], ["O", "4c", 0.2257, 0.6551, 0.7336], ["O", "4c", 0.2353, 0.4904, 0.2712], ["O", "4c", 0.2431, 0.3424, 0.7315]]}}, "notes_on_the_results": {"notes": ["Through their 6 O, Li1 to Li3 each share edges with 8 Li, 2 Pd and 2 Ge, and corners with 2 Li (Li–O–Li 171 to 172°), 2 Pd and 2 Ge. Through its 6 O, Li4 shares edges with 6 Li, 3 Pd and 3 Ge, and corners with 6 Li (Li–O–Li 171 to 172°). Through its 6 O, Pd shares edges with 9 Li and 3 Ge, and corners with 6 Li. Through its 6 O, Ge shares edges with 9 Li and 3 Pd, and corners with 6 Li.", "The Li₂GeO₃ in the mixture lies 5 meV per atom below a measured form, which is in space group Cmc2_1 (COD 8103600).", "The relaxed crystal is itself among the listed phases, one from OQMD.", "No moments survive from a start with parallel spins.", "The band gap is indirect, from the zone-boundary point k = (0, 1, 0) to the zone-boundary point k = (0, 1, 0.5). The least direct gap lies at the zone-boundary point k = (0, 1, 0.5). Here k is in the reciprocal axes of the conventional cell."]}, "run_times": {"relaxation_and_ground_state": ["The learned potential PET-MAD, first guess at the structure, which DFT may not use (12 atoms): 13 s on 4 vCPUs (Intel Xeon).", "r²SCAN single point, 2 runs (12 atoms): 15 s (448 k-points) and 18 s (100 k-points, spin-polarised) on 4 vCPUs.", "r²SCAN relaxation (12 atoms, 100 k-points, 6 steps): 15 s on 4 vCPUs (AMD EPYC).", "r²SCAN single point with band energies, 3 runs (12 atoms, 100 k-points): from 6 s (bands at 17 k-points) to 22 s (bands at 151 k-points) on 4 vCPUs, summing to 35 s.", "Together these used 6.4 vCPU-minutes."]}}